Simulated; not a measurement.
{"title": "The binding of W–B pairs in Cu", "host": {"structure": "face-centred cubic", "space_group": "Fm-3m (225)", "sites_in_the_supercell": 108, "its_shortest_side_Å": 10.7}, "method": "Plane-wave PAW DFT in VASP 6.6.1, at 0 K and with no zero-point energy, in one periodic supercell of the ideal crystal. The learned potential PET-MAD proposed starts, and r²SCAN relaxed them. PBEsol and RPBE are single points on those structures, scaled to each one's own volume, and might themselves prefer others. All three share r²SCAN's corrections for a denser k-mesh and for elastic images. Relaxations were at a fixed lattice, at 420 eV on a 2×2×2 shifted mesh. The pairs' began shaken, and any symmetry that they nearly ended with was then made exact. The guests' values are from final single points at 500 eV, on a 4×4×4 shifted mesh, with Gaussian smearing of 0.2 eV extrapolated to none. The denser mesh is 6×6×6 shifted, with r²SCAN's density held, so VASP warns of its stress and forces, which aren't used. The potential relaxed 33 placings of the pair, and r²SCAN 3 of those: the nearest few, and the potential's lowest. So a lower form, or a bound one further apart, can have been missed. Sites are compared without the correction for images, with a replaced atom going to the bulk. Alone, W was relaxed with spin. No lone moment over 0.15 μB lasted, and the pairs ran without spin. A run with spin began with a few cycles of PBEsol+U, which aren't meant to converge, so that its moments started full. No value has a U.", "definitions": "A binding energy is the total energy of the two lone guests' cells, less that of the pair's cell and the perfect one, so it's positive where they attract. It's corrected for each cell's elastic energy with its periodic images, by point dipoles in an anisotropic continuum, from r²SCAN's stresses and stiffness in all three methods. Each guest is on the site that r²SCAN found lowest for it alone, of those listed as tried, and may shift in a pair. Only the lowest place of each sort is given, and another, such as a second kind of void, can lie within 0.03 eV. The host lacks only the atoms that the guests replace. No further vacancy, antisite or third guest takes part, and nothing precipitates, though any of those may lie far lower. Spins are collinear, with no spin–orbit coupling. A relaxation volume is that by which the free crystal would swell, and a moment is that in the atom's own sphere. A guest's neighbours are the host's atoms up to 0.35 Å beyond its nearest. A lone guest's offset of under 0.1 Å from its site may only be left from a shaken start.", "lab_check": "Pairs of a substitutional and an interstitial guest missed our mark against measurements. For O with Ti, V and Ta in Nb, r²SCAN binds too weakly by 0.19, 0.14 and 0.24 eV (27, 25 and 80%), so its mean error is 37% of their mean binding, where the mark was 30%. The signs and the order are right. Those measurements (Lauf and Altstetter, Acta Metall. 27, 1979) rest on a model of trapping in alloys of a few per cent. No other host, and no interstitial but O, was checked.", "known_errors": "The cell's size is probably the largest error. Going from 108 to 256 atoms moved r²SCAN's binding energy of the closest pair by 0.004 eV (2%) for Al–Al in Cu and 0.005 (10%) for Cu–Cu in Al, but by 0.08 (48%) for Ti–O in Al, whose greatest fell by 0.06 (60%). So one of under about 0.1 eV may be the cell's, even where the methods agree. Relaxing at the coarser settings can leave 0.02 eV, which is 20% of a weak binding of 0.1 eV. In five cases, denser meshes moved r²SCAN's by up to 0.024 eV (at most 14% of a case's largest), and the other two methods', with the shared correction, by up to 0.04 (at most 42%). In two, a higher cutoff with harder datasets moved them by up to 0.008 eV (5%). Those tests moved a lone guest's relaxation volume by up to 1.3 Å³ (20%). A harder search with the same potential, from another seed, found no lower pair in 6 of 6 cases. All these tests were in Al or Cu, but for one of the self-consistent mesh in Mo. Halving the smearing moves a binding energy by 0.005 eV on average (5% of a weak one), and by up to 0.025. No second code has repeated these values.", "host's_volume_per_atom_Å³": {"r²SCAN": 11.39, "PBEsol": 11.31, "RPBE": 12.41}, "lone_guests_in_r²SCAN": {"W": {"site": "in place of Cu", "neighbours_Å": "12 Cu at 2.57", "off_its_site_Å": 0.0, "Bader_charge": 0.55, "moment_μB": 0.0, "relaxation_volume_Å³": 5.9, "principal_elastic_dipoles_eV": [6.0, 6.0, 6.0]}, "B": {"site": "between the sites", "other_sites_tried_eV_above_it": {"in place of Cu": 0.07}, "neighbours_Å": "6 Cu at 1.94", "Bader_charge": -0.25, "relaxation_volume_Å³": 10.2, "principal_elastic_dipoles_eV": [10.4, 10.4, 10.4]}}, "pairs": [{"distance_Å": 2.04, "binding_energy_eV": {"r²SCAN": 0.578, "PBEsol": 0.524, "RPBE": 0.67}, "of_which_the_corrections_eV": {"for_images": 0.035, "to_the_densest_mesh": 0.015}, "r²SCAN": {"shared_neighbours": 4, "host's_largest_move_Å": 0.27, "W": {"neighbours_Å": "4 Cu at 2.54, 4 Cu at 2.59, 4 Cu at 2.74", "off_its_site_Å": 0.11, "Bader_charge": 0.62}, "B": {"neighbours_Å": "1 Cu at 1.91, 4 Cu at 1.97", "Bader_charge": -0.41}}}, {"distance_Å": 2.28, "binding_energy_eV": {"r²SCAN": 0.515, "PBEsol": 0.475, "RPBE": 0.469}, "of_which_the_corrections_eV": {"for_images": 0.038, "to_the_densest_mesh": 0.021}, "r²SCAN": {"shared_neighbours": 3, "change_in_relaxation_volume_Å³": -0.4, "host's_largest_move_Å": 0.42, "W": {"neighbours_Å": "3 Cu at 2.60, 6 Cu at 2.61, 3 Cu at 2.71", "off_its_site_Å": 0.27, "Bader_charge": 0.7}, "B": {"neighbours_Å": "3 Cu at 1.94, 3 Cu at 2.13", "Bader_charge": -0.36}}}, {"distance_Å": 4.12, "binding_energy_eV": {"r²SCAN": 0.011, "PBEsol": 0.007, "RPBE": 0.04}, "of_which_the_corrections_eV": {"for_images": 0.023, "to_the_densest_mesh": 0.014}, "r²SCAN": {"shared_neighbours": 1, "host's_largest_move_Å": 0.22, "W": {"neighbours_Å": "1 Cu at 2.54, 1 Cu at 2.55, 2 Cu at 2.56, 4 Cu at 2.57, 2 Cu at 2.58, 2 Cu at 2.59", "off_its_site_Å": 0.03, "Bader_charge": 0.55}, "B": {"neighbours_Å": "1 Cu at 1.91, 1 Cu at 1.93, 3 Cu at 1.95, 1 Cu at 1.96", "Bader_charge": -0.25}}}], "greatest_binding_energy_of_these_eV": {"r²SCAN": 0.578, "PBEsol": 0.524, "RPBE": 0.67}, "the_methods'_agreement": {"the_closest_form": "attracts in r²SCAN, PBEsol and RPBE", "each_method's_lowest_form": "attracts in r²SCAN, PBEsol and RPBE", "methods_that_prefer_another_form_than_r²SCAN's_by_over_0.02_eV": "none"}, "pairing_constant": {"about": "The number of pairs over the product of the lone guests' numbers, all three counted per host atom, in a dilute solution at equilibrium. It's summed over the listed forms that bind, each by its number of orientations, and has no vibrational or magnetic entropy, so it's good only to an order of magnitude at best. It's less sure where a lone guest rattles on its site, as F does in Cu, whose 24 orientations could as well count as one. The guests may not move fast enough to reach it.", "log10_at_100_°C": {"r²SCAN": 8.7, "PBEsol": 8.0, "RPBE": 9.8}, "log10_at_400_°C": {"r²SCAN": 5.3, "PBEsol": 4.9, "RPBE": 5.8}}, "atoms_near_r²SCAN's_lowest_pair_Å": "W 0.00 0.00 0.00; B 0.00 0.00 2.04; Cu 0.00 0.00 3.95; Cu 1.97 0.00 1.91; Cu -1.97 0.00 1.91; Cu 0.00 1.97 1.91; Cu 0.00 -1.97 1.91; Cu 1.86 0.00 -1.73; Cu -1.86 0.00 -1.73; Cu 0.00 1.86 -1.73; Cu 0.00 -1.86 -1.73; Cu 1.83 1.83 0.08; Cu -1.83 1.83 0.08; Cu 1.83 -1.83 0.08; Cu -1.83 -1.83 0.08; Cu 1.79 1.79 3.71; Cu -1.79 1.79 3.71; Cu 1.79 -1.79 3.71; Cu -1.79 -1.79 3.71", "doubts": ["Some of these results are doubtful; see the notes after them."], "notes_on_the_results": {"doubts": ["For the lone B, a position in place of Cu lies only 0.07 eV higher, so it may be the real one."]}, "run_times": ["a reference's energy against its size, by r²SCAN in VASP (1 atoms): 138 s on 32 vCPUs (AMD EPYC).", "a reference's energy against its size, by PBEsol in VASP (1 atoms): 50 s on 32 vCPUs (AMD EPYC).", "a reference's energy against its size, by RPBE in VASP (1 atoms): 55 s on 32 vCPUs (AMD EPYC).", "a relaxation by r²SCAN at the quick settings, in VASP, 9 runs (108 to 109 atoms): 539 to 4,965 s each on 32 vCPUs (AMD EPYC, Intel Xeon).", "the strained host, for its stiffness, by r²SCAN in VASP, 6 runs (1 atoms): 391 to 592 s each on 32 vCPUs (AMD EPYC).", "tests of the perfect cell for a distortion and a moment, by r²SCAN in VASP (108 atoms): 4,659 s on 32 vCPUs (AMD EPYC).", "a single point by r²SCAN at the final settings, and on a denser mesh with its density held, in VASP, 7 runs (108 to 109 atoms): 1,331 to 16,500 s each on 32 vCPUs (AMD EPYC, Intel Xeon).", "a search with the learned potential PET-MAD, 6 runs: 30 to 178 s each on 8 vCPUs (AMD EPYC, Intel Xeon).", "a single point by PBEsol at the final settings, in VASP, 6 runs (108 to 109 atoms): 366 to 2,584 s each on 32 vCPUs (AMD EPYC, Intel Xeon).", "a single point by RPBE at the final settings, in VASP, 6 runs (108 to 109 atoms): 449 to 2,189 s each on 32 vCPUs (AMD EPYC, Intel Xeon)."]}